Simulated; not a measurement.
{"formula": "C6H5Ag2ClO5S", "space_group": "P2_1/c", "property": "effective masses", "method": {"name": "r²SCAN+rVV10 without spin–orbit coupling or phonons, as the bare bands' conductivity masses, averaged over each edge's carriers at 300 K", "program": "The DFT code and BoltzTraP2 26.3.1"}, "notes": ["The layers lie in the bc plane.", "A carrier's mass is the harmonic mean over directions.", "The distance to the next band is the least at one k-point, among the states within 0.1 eV of the edge.", "A density-of-states mass gives the effective density of states at 300 K, and can lie under the conductivity mass where a band isn't parabolic.", "Values are capped at 50 mₑ. A heavier mass is only rough, and the interpolation's noise can make it far too light.", "Coordinates of k are in the reciprocal axes of the conventional cell.", "The remaining notes are on the crystal's structure and ground state.", "r²SCAN+rVV10 puts Cu's and Ag's filled d levels too high, so such a compound's gap is typically 0.6 to 1.1 eV too narrow, and can close."], "caution": "Some of these results are doubtful; see the notes after them.", "values": {"electron_mass_mₑ": 6.8, "electron_masses_by_direction_mₑ": {"along b": 4.9, "at 15° from the normal to the ab plane": 6.6, "at 15° from a": 12}, "electron_mass_within_layers_mₑ": 5.8, "electron_density_of_states_mass_mₑ": 6.0, "effective_density_of_conduction_states_at_300_K_per_cm3": 3.6e+20, "conduction_bottom_at": "zone-boundary point k = (0.5, 0, 0)", "distance_to_the_next_conduction_band_eV": 0.0, "hole_mass_mₑ": 3.0, "hole_masses_by_direction_mₑ": {"along c": 1.5, "along b": 2.8, "normal to the bc plane": "over 50"}, "hole_mass_within_layers_mₑ": 2.0, "hole_density_of_states_mass_mₑ": 4.1, "effective_density_of_valence_states_at_300_K_per_cm3": 2.1e+20, "valence_top_at": "Γ", "distance_to_the_next_valence_band_eV": 0.04}, "structure": {"cell": {"a": 9.465, "b": 10.874, "c": 9.112, "beta": 100.55}, "sites": [["Ag", "4e", 0.0619, 0.1379, 0.4504], ["Ag", "4e", 0.2568, 0.6166, 0.881], ["H", "4e", -0.0051, 0.1974, 0.1461], ["H", "4e", 0.1358, 0.6608, 0.6115], ["H", "4e", 0.3749, 0.0401, 0.0283], ["H", "4e", 0.4637, 0.7174, 0.3677], ["H", "4e", 0.4528, 0.1553, 0.6107], ["C", "4e", 0.0218, 0.6402, 0.5831], ["C", "4e", 0.0435, 0.0812, 0.8083], ["C", "4e", 0.0524, 0.1632, 0.0614], ["C", "4e", 0.189, 0.0466, 0.8538], ["C", "4e", 0.1961, 0.1272, 0.1001], ["C", "4e", 0.2642, 0.0691, 0.9976], ["O", "4e", 0.0303, 0.5591, 0.8264], ["O", "4e", 0.1983, 0.6361, 0.1702], ["O", "4e", 0.291, 0.0615, 0.6075], ["O", "4e", 0.4238, 0.559, 0.3127], ["O", "4e", 0.4679, 0.7023, 0.9167], ["S", "4e", 0.2826, 0.5275, 0.2287], ["Cl", "4e", 0.2888, 0.1534, 0.2808]], "relaxed_in": "r²SCAN+rVV10", "starting_structure": "a measured one from the Crystallography Open Database"}, "ground_state": {"method": "r²SCAN+rVV10", "program": "dft", "energy_above_hull_meV_per_atom": 281, "magnetic_order": "none"}, "notes_on_the_results": {"notes": ["The valence band comes within 0.02 eV of its top at the zone-boundary point k = (0.5, 0, 0) too.", "Holes, whose edge lies at Γ: 1.54 mₑ along c, 2.79 along b and 510 normal to the bc plane, with a harmonic mean of 2.97. Within the layers the mass runs from 1.54 mₑ along c to 2.79 along b, with a harmonic mean of 1.98. Their band comes within 0.02 eV of that edge at the zone-boundary point k = (0.5, 0, 0), where the gap counts as direct. Their density-of-states mass, with all bands and valleys, is 4.13 mₑ. At the edge's own wavevector, the next band lies 0.28 eV lower. Among the states within 0.1 eV of the edge, that vertical distance falls to about 0.04 eV.", "The remaining notes are on the crystal's structure and ground state.", "Its volume ends 7% smaller than in the measured structure from which it began. The calculation leaves out thermal and zero-point expansion."], "on_the_method": {"known_error": "We have no test on bands as narrow as its electrons', whose masses depend strongly on the functional, and whose real carriers often hop as small polarons, while in our tests the holes' masses of nine semiconductors were 13% off HSE06's."}}, "run_times": {"this_property": ["r²SCAN+rVV10 single point with band energies, 7 runs (80 atoms, 12 k-points): from 23 s (bands at 1 k-point) to 11 min (bands at 320 k-points) on 16 vCPUs, summing to 20 min.", "BoltzTraP2, band interpolation and Boltzmann transport (80 atoms, 9 bands, 452 irreducible k-points): 12 s on 4 vCPUs (AMD EPYC).", "Together these used 5.3 vCPU-hours."]}}